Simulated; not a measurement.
{"step": "Mo(CH2CHCH2)Cp(CO)2* → Mo(cyclo[CCHCHCHCH])(CH2CHCH2)(CO)2* + H*", "abbreviations": {"Cp": "cyclopentadienyl, C5H5"}, "face": "Mo(321)", "about": "Part of a network of reactions for the thermal atomic layer deposition of Mo on itself. The slab was cut from the crystal at rev-vdW-DF2's lattice (a = 3.149 Å), and is 8.2 Å thick, with its lowest 45% of atoms held. It has narrow (110) terraces, between close-packed steps. In rev-vdW-DF2's tests of this slab with Cl, CO and an adatom, a finer k-mesh than the energies' moved an energy of adsorption by up to 0.02 eV (0.9%), a wider cell (where the site was the same) by 0.010 eV (0.5%), and more held layers by 0.007 eV (0.4%), where the percentages are of those energies' mean size.", "method": "Plane-wave PAW DFT in our DFT code. rev-vdW-DF2 made the structures and vibrations, from starts that learned potentials proposed, and r²SCAN+rVV10, optB88-vdW and RPBE are single points on those structures. optB88-vdW is close kin to rev-vdW-DF2, so their agreement shows little, and RPBE has no dispersion, so it binds large fragments too weakly. A star marks what is adsorbed. Each fragment is alone in its cell on a clean face, where a film that grows is crowded and rough. Energies are electronic, with no zero-point energy unless they say so. The slab is Mo99, with its lowest 45 atoms held, in a cell of 1.67 nm² by 27.5 Å, with a dipole correction. Its k-mesh is 2×2 shifted for structures and 2×2 shifted for energies, which are extrapolated from a Gaussian smearing of 0.2 eV. Each energy had a search for lower electronic states. rev-vdW-DF2's also tested for a magnet, and the other methods have spin only where it found one. Wavenumbers are with the slab held still, so by the reduced mass the stretch of a bond to one of its atoms is too low, by up to about half where that atom is much the lighter. Reactants and products are each at their lowest found, and apart, from runs that aren't among those timed here. For a metal complex that any cycle doses, a whole silane, H2, O2, O3 and N2O, that is only among the forms in which it lands from the gas. Free molecules and solids were relaxed in rev-vdW-DF2 too, in cells and meshes of their own, and each method has one cutoff for them and the slab. Atoms count as bonded within 1.22 times the sum of their covalent radii plus 0.1 Å, and hollows of different stacking aren't told apart.", "search": "The learned potential PET-MAD began 18 scans and 40 guesses with the bonds half made, and refined the lowest, which it also tried at 24 other places. Another learned potential climbed from 32 copies of the lowest tops. A second search began from a low pose of Mo(CH2CHCH2)Cp(CO)2* that DFT had relaxed. DFT tried 4 of the lowest paths, and a lower one may exist. Moves between sites and conformers are taken to be faster than the step. One calculator jumped between all these structures, which is the likely cause of any warning on its trajectory's energy.", "known_errors": ["Against 15 barriers of small molecules on Ru, Rh, Ir and NiAl, derived from measurements (three are those of functionals that match molecular beams, one of them RPBE), the mean absolute error was 0.41 eV (46% of the mean size) in rev-vdW-DF2, 0.50 (55%) in r²SCAN+rVV10, 0.35 (39%) in optB88-vdW and 0.16 (18%) in RPBE. On average rev-vdW-DF2 put the 7 from the gas 0.56 eV (77%) too low, the 5 splittings on the surface 0.29 eV (31%) too low and the 3 recombinations 0.28 eV (22%) too high. In rev-vdW-DF2, 29 differences between them of over 0.2 eV (0.87 on average) were 58% off, and 86% had the right sign. So rev-vdW-DF2 missed our pass mark (0.2 eV and 25%, with differences under 50% off and 85% right in sign). RPBE met it. Trends between faces are barely tested. No measured case had a halogen, a precursor or a large ligand, or was on Mo or a silicide.", "In all 26 whole reactions that were checked against tabulated enthalpies (of metal halides, carbonyls and RuO₄), all four methods put the way from the gaseous precursor to the film too far uphill, by a mean 1.6 to 1.9 eV a molecule (47% to 57% of the mean size). Their spread doesn't show this error, and how it's shared among the steps is unknown.", "A random 162 steps were searched again on PET-MAD alone, about three times as hard and from another seed. In rev-vdW-DF2 its top was over 0.1 eV lower (about 14% of a typical barrier) in 24, and that much higher in 11. Only 10 of the lower ones were converged saddles that lead to the products, and those were at most 0.5 eV lower.", "As a test of the program alone, VASP made r²SCAN+rVV10 single points on the same structures for 1099 steps of smaller fragments without spin. Its barriers differed from our DFT code's by a mean 0.004 eV (0.6% of their mean size), and by at most 0.03."], "outcome": "The top is a saddle that was converged on DFT's forces, with a negative curvature along its mode. DFT relaxations from its two sides gave the structures before and after it. Those could stop at 0.05 eV/Å, so either may be a shelf and no true minimum.", "top_above_the_reactants_eV": {"rev-vdW-DF2": 0.93, "r²SCAN+rVV10": 0.95, "optB88-vdW": 1.02, "RPBE": 0.99, "range": "0.09 eV, 9% of their mean size (0.09 eV without RPBE)"}, "top_above_the_free_molecule_eV": {"rev-vdW-DF2": -4.76, "r²SCAN+rVV10": -5.41, "optB88-vdW": -4.16, "RPBE": -1.36, "range": "4.05 eV, 103% of their mean size (1.25 eV without RPBE)", "signs": "agree"}, "reaction_energy_eV": {"rev-vdW-DF2": -0.91, "r²SCAN+rVV10": -1.13, "optB88-vdW": -0.84, "RPBE": -0.88, "range": "0.29 eV, 31% of their mean size (0.29 eV without RPBE)", "signs": "agree"}, "rates": {"about": "By transition-state theory, at kT/h over the highest in free energy of the top and the two sides, with no tunnelling, diffusion or count of equivalent paths. Where two fragments meet, a constant is per site, and is to be multiplied by both coverages. The adsorbate's atoms vibrate harmonically on a rigid slab, with imaginary modes and those under 50 cm⁻¹ raised to that, which understates the entropy of what is loosely bound.", "°C": [200, 300, 400], "forward": {"rev-vdW-DF2_zero_point_change_to_the_top_eV": -0.18, "rev-vdW-DF2_prefactor_over_the_top_at_300_°C_per_s": "6.6e+12", "log10_rate_constant_per_s": {"rev-vdW-DF2": [4.8, 6.3, 7.3], "r²SCAN+rVV10": [4.6, 6.1, 7.1], "optB88-vdW": [3.9, 5.5, 6.6], "RPBE": [4.2, 5.7, 6.8], "range": [0.9, 0.8, 0.7], "range_without_RPBE": [0.9, 0.8, 0.7]}}, "backward": {"rev-vdW-DF2_zero_point_change_to_the_top_eV": -0.01, "rev-vdW-DF2_prefactor_over_the_top_at_300_°C_per_s": "4.0e+12", "log10_rate_constant_per_s": {"rev-vdW-DF2": [-6.8, -3.4, -1.1], "r²SCAN+rVV10": [-9.4, -5.6, -2.9], "optB88-vdW": [-7.1, -3.6, -1.2], "RPBE": [-7.1, -3.7, -1.3], "range": [2.6, 2.2, 1.8], "range_without_RPBE": [2.6, 2.2, 1.8]}}, "from_the_gas": {"about": "Of an ideal gas that is trapped at every collision, and then either leaves or takes this step, on 15 sites a nm².", "collisions_per_site_and_s_at_10_Pa": [5000.0, 4600.0, 4200.0], "log10_chance_per_collision": {"rev-vdW-DF2": [0.0, 0.0, 0.0], "r²SCAN+rVV10": [0.0, 0.0, 0.0], "optB88-vdW": [0.0, 0.0, 0.0], "RPBE": [0.0, 0.0, 0.0], "range": [0.0, 0.0, 0.0], "range_without_RPBE": [0.0, 0.0, 0.0]}}}, "in_rev-vdW-DF2": {"apart": {"Mo(CH2CHCH2)Cp(CO)2*": "Mo to 6 Mo; C to 3 Mo (×3); H to 1 Mo (×3); C to 1 Mo (×6); C to 2 Mo; O to 1 Mo (×2)", "Mo(cyclo[CCHCHCHCH])(CH2CHCH2)(CO)2*": "Mo to 6 Mo; C to 3 Mo (×2); H to 1 Mo (×2); C to 1 Mo (×3); C to 2 Mo (×4); C to 4 Mo; O to 3 Mo; O to 1 Mo", "H*": "H to 2 Mo"}, "along_the_path": {"before": {"eV_against_the_top_on_the_structures_mesh": -0.93, "parting_C10–H11_Å": 1.09, "bonded": "Mo to 6 Mo; C to 3 Mo (×3); H to 1 Mo (×3); C to 1 Mo (×6); C to 2 Mo; O to 1 Mo (×2)"}, "top": {"eV_against_the_top_on_the_structures_mesh": 0.0, "parting_C10–H11_Å": 1.53, "bonded": "Mo to 6 Mo; C to 3 Mo (×3); H to 1 Mo (×3); C to 1 Mo (×5); C to 2 Mo (×2); H to 2 Mo; O to 1 Mo (×2)"}, "after": {"eV_against_the_top_on_the_structures_mesh": -0.85, "parting_C10–H11_Å": 3.29, "bonded": "Mo to 6 Mo; C to 3 Mo (×3); H to 1 Mo (×3); C to 1 Mo (×5); C to 2 Mo (×2); H to 3 Mo; O to 1 Mo (×2)"}}, "at_the_top": {"bonds_to_the_slab_Å": {"Mo1–Mo(s)": [2.57, 2.64, 2.9, 2.96, 3.02, 3.13], "C2–Mo(s)": [2.23, 2.3, 2.4], "H3–Mo(s)": [2.07], "H4–Mo(s)": [1.95], "C5–Mo(s)": [2.59], "C7–Mo(s)": [2.41], "H9–Mo(s)": [2.01], "C10–Mo(s)": [2.2, 2.34], "H11–Mo(s)": [1.9, 2.16], "C12–Mo(s)": [2.3], "C14–Mo(s)": [2.31], "C16–Mo(s)": [2.32], "C18–Mo(s)": [2.41, 2.53], "C20–Mo(s)": [2.1, 2.22, 2.25], "O21–Mo(s)": [2.08], "C22–Mo(s)": [2.22, 2.34, 2.57], "O23–Mo(s)": [2.21]}, "own_bonds_Å": {"C2–H3": 1.15, "C2–H4": 1.2, "Mo1–C5": 2.48, "C2–C5": 1.47, "Mo1–C7": 2.27, "C5–C7": 1.45, "C7–H9": 1.17, "C10–C12": 1.44, "C12–C14": 1.44, "C14–C16": 1.45, "C10–C18": 1.43, "C16–C18": 1.43, "Mo1–C20": 2.22, "C20–O21": 1.33, "Mo1–C22": 2.09, "C22–O23": 1.26}, "bader_charge_e": -3.36, "bader_charges_e": {"Mo1": 0.79, "C2": -0.51, "C5": -0.14, "C7": -0.37, "C10": -0.35, "C12": -0.15, "C14": -0.15, "C16": -0.19, "C18": -0.19, "C20": -0.19, "O21": -1.06, "C22": 0.15, "O23": -1.12}, "work_function_eV": {"clean": 4.46, "with_it": 4.13}, "d_band_centre_of_the_bonded_atoms_when_clean_eV": -0.19, "largest_move_of_a_slab_atom_Å": 0.37, "wavenumbers_cm-1": "1115i 85 94 147 157 175 185 192 195 205 246 249 269 275 302 325 330 340 357 365 370 377 393 438 473 486 551 559 562 588 657 710 765 779 791 797 824 861 877 929 956 995 1018 1036 1066 1071 1100 1118 1150 1168 1170 1275 1283 1304 1316 1331 1347 1368 1370 1385 1860 2086 2478 2948 3005 3019 3035 3094 3125", "structure_Å": "Mo1 0.00 0.00 0.85; C2 -3.25 -1.22 0.63; H3 -4.27 -1.22 1.13; H4 -3.04 -2.39 0.50; C5 -2.23 -0.79 1.60; H6 -2.57 -0.12 2.39; C7 -1.12 -1.68 1.89; H8 -0.75 -1.64 2.92; H9 -1.43 -2.80 1.70; C10 4.00 -1.66 1.82; H11 5.24 -2.03 0.99; C12 3.30 -2.88 2.12; H13 3.73 -3.89 2.11; C14 1.97 -2.54 2.56; H15 1.23 -3.22 2.97; C16 1.85 -1.10 2.49; H17 1.06 -0.48 2.95; C18 3.13 -0.57 2.11; H19 3.37 0.50 2.06; C20 1.64 1.43 0.43; O21 2.27 2.26 1.25; C22 -1.11 1.74 1.21; O23 -1.86 2.41 1.98; Mo(s) 2.03 0.39 -1.35; Mo(s) -0.34 -0.99 -1.49; Mo(s) -0.15 2.09 -0.76; Mo(s) -2.45 0.53 -0.62; Mo(s) -0.22 -3.04 0.12; Mo(s) 2.19 -1.92 0.35; Mo(s) -2.75 -2.35 -1.43; Mo(s) -4.91 -0.65 -0.75; Mo(s) 4.61 -0.50 0.06; Mo(s) 6.51 -2.11 -0.75; Mo(s) 2.31 3.31 -0.55; Mo(s) -2.10 3.55 0.11"}}, "notes": ["Whatever has over nine atoms other than H is in a wider cell than the rest. Each energy is taken against its own cell's clean slab."], "doubts": ["Some of these results are doubtful; see the notes after them."], "notes_on_the_results": {"doubts": ["Mo(CH2CHCH2)Cp(CO)2* has a ring that lies on the slab, and holds its Mo by only one carbon, so it's well on the way to splitting.", "Mo(cyclo[CCHCHCHCH])(CH2CHCH2)(CO)2* has a ring that lies on the slab, and holds its Mo by only one carbon, so it's well on the way to splitting."]}, "run_times": ["a search for a fragment's poses with the learned potential PET-MAD (122 atoms): 4,320 s on 16 vCPUs (Intel Xeon).", "a search for a step's saddles with the learned potential PET-MAD, 2 runs (122 atoms): 1,813 to 3,170 s each on 16 vCPUs (AMD EPYC, Intel Xeon).", "rev-vdW-DF2 search for a saddle and its ends in our DFT code, with the learned potential PET-MAD choosing the steps, 4 runs (122 atoms): 1,546 to 11,639 s each on 16 vCPUs (AMD EPYC, Intel Xeon).", "rev-vdW-DF2 relaxation of a slab in our DFT code (99 atoms): 82 s on 16 vCPUs (AMD EPYC).", "rev-vdW-DF2 single point on a slab in our DFT code, with a search for lower electronic states, 3 runs (99 to 122 atoms): 55 to 866 s each on 16 vCPUs (AMD EPYC).", "r²SCAN+rVV10 single point on a slab in our DFT code, with a search for lower electronic states, 2 runs (99 to 122 atoms): 239 to 283 s each on 16 vCPUs (AMD EPYC).", "optB88-vdW single point on a slab in our DFT code, with a search for lower electronic states, 2 runs (99 to 122 atoms): 89 to 105 s each on 16 vCPUs (AMD EPYC).", "RPBE single point on a slab in our DFT code, with a search for lower electronic states, 2 runs (99 to 122 atoms): 40 to 71 s each on 16 vCPUs (AMD EPYC).", "searches for saddles and their ends with a learned potential, and not DFT (122 atoms): 27 s on one shared H100.", "rev-vdW-DF2 relaxation of a held top in our DFT code, with the learned potential PET-MAD choosing the steps (122 atoms): 274 s on 16 vCPUs (Intel Xeon).", "rev-vdW-DF2 force constants of an adsorbate by finite differences in our DFT code, 4 runs (122 atoms): 1,348 to 1,976 s each on 16 vCPUs (AMD EPYC, Intel Xeon)."]}